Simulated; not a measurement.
{"formula": "Y6Mg5Bi", "space_group": "Immm", "property": "electric field gradients and quadrupole couplings", "method": {"name": "r²SCAN", "program": "dft", "known_error": "In our tests on 74 crystals, 83 quadrupole couplings of various elements lay typically 10% from the measured ones, and within 25% four times in five, though small ones can be far off."}, "notes": ["The gradients are for atoms at rest. Vzz is the tensor's principal value of largest size. A coupling is the size of eQVzz/h, for the isotope's tabulated quadrupole moment Q (Stone, IAEA, INDC(NDS)-0833, 2021, and for Bi arXiv:2503.19488). A site's number counts its element's sites in the structure's order. The gradients are calculated with harder PAW data than usual, which can change the gradients at elements other than Bi by about a tenth.", "Spin–orbit coupling is left out, which can move the gradients at and beside Bi. In our tests it moved some heavy elements' by next to nothing, and Bi's in Bi₂Se₃ by over half."], "values": {"sites": {"Y1": {"Vzz_1e21_V_per_m2": -2.27, "asymmetry": 0.47}, "Y2": {"Vzz_1e21_V_per_m2": 2.21, "asymmetry": 0.15}, "Mg1": {"Vzz_1e21_V_per_m2": 1.61, "asymmetry": 0.07, "isotope": "25Mg", "quadrupole_coupling_size_MHz": 7.76, "highest_NQR_line_MHz": 2.33}, "Mg2": {"Vzz_1e21_V_per_m2": 0.22, "asymmetry": 0.4, "isotope": "25Mg", "quadrupole_coupling_size_MHz": 1.08, "highest_NQR_line_MHz": 0.314}, "Mg3": {"Vzz_1e21_V_per_m2": -0.62, "asymmetry": 0.61, "isotope": "25Mg", "quadrupole_coupling_size_MHz": 2.97, "highest_NQR_line_MHz": 0.837}, "Bi": {"Vzz_1e21_V_per_m2": 4.31, "asymmetry": 0.68, "Vzz_axis": "along b", "isotope": "209Bi", "quadrupole_coupling_size_MHz": 44.0, "highest_NQR_line_MHz": 7.04}}}, "structure": {"cell": {"a": 5.404, "b": 7.518, "c": 16.225}, "sites": [["Y", "4g", 0, 0.2474, 0], ["Y", "8l", 0, 0.2513, 0.3323], ["Mg", "2b", 0, 0.5, 0.5], ["Mg", "4i", 0, 0, 0.1662], ["Mg", "4j", 0.5, 0, 0.3267], ["Bi", "2c", 0.5, 0.5, 0]], "relaxed_in": "r²SCAN", "starting_structure": "a calculated one from the Alexandria database"}, "ground_state": {"method": "r²SCAN", "program": "dft", "energy_above_hull_meV_per_atom": 36, "magnetic_order": "none"}, "notes_on_the_results": {"notes": ["By Löwdin's projections, Bi's p orbital along the axis of Vzz holds 1.30 electrons, and the two across it 1.33 each on average. These counts move charge from anions to cations, so they compare only between sites with like neighbours, and to about 0.03 electron. In our tests an imbalance of under 0.2 electron followed the gradient poorly.", "At Y1, Y2, Mg1, Mg2 and Mg3, a coarser mesh of k-points may change the gradient by up to a quarter, or by 0.04 × 10²¹ V/m² where it is small."]}, "run_times": {"this_property": ["r²SCAN single point with electric field gradients (12 atoms, 576 k-points, 800 eV cutoff): 28 s on 16 vCPUs (AMD EPYC).", "r²SCAN single point with electric field gradients (12 atoms, 243 k-points, 800 eV cutoff): 52 s on 4 vCPUs (AMD EPYC).", "r²SCAN single point (12 atoms, 243 k-points): 32 s on 4 vCPUs (AMD EPYC).", "Together these used 13 vCPU-minutes."]}}